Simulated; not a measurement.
{"formula": "ZrTeS4", "space_group": "Pmn2_1", "property": "orbital make-up of the electronic states", "method": {"name": "r²SCAN+rVV10, with Löwdin's projections of the states", "program": "our DFT code", "known_error": "In our tests on 61 crystals, our DFT code and VASP agreed within 0.05 eV on a centre and 1 point on a share nine times in ten, but another choice of orbitals often changes a share by 10 to 60% of itself, and typically moves a centre by 0.1 eV, or by 0.3 for an early metal's d and 0.7 for a metal's p."}, "notes": ["Our DFT code projects the states on free atoms' orbitals, made orthogonal by Löwdin's method, and our own script averages over energy, so counts and shares are approximate.", "A shell's centre is the mean energy of the middle 80% of its filled states, over all its element's atoms, and its marks are the means around their 10% and 90% points. Its count includes its share of the bonds, so a formally empty shell has one too.", "Energies are from the valence-band top, and states are counted down to −17 eV. A shell may have gaps between its marks, so its centre is a mean and needn't be a level. Weight in a distant band can pull a mark far out, and the centre too.", "The shares of the highest filled and the lowest empty state are means over any states that are degenerate with them. Those within 0.3 eV can differ, since a flatter band nearby can outweigh that state.", "The rest of the states lies in shells that aren't named, such as most elements' outer s, or in no orbital, as between the atoms. Most metals' empty p shells aren't projected on, so their neighbours' counts and shares take in part of that weight.", "These states are calculated without spin–orbit coupling, which would split Te 5p.", "The remaining notes are on the crystal's structure and ground state.", "The gap in r²SCAN+rVV10 is typically 20 to 30% too narrow, by our tests."], "caution": "The crystal's structure or ground state is in some doubt; see the notes after the results.", "structure": {"cell": {"a": 3.726, "b": 6.572, "c": 11.794}, "sites": [["Zr", "2a", 0, 0.0858, 0], ["Te", "2a", 0, 0.4154, 0.5008], ["S", "2a", 0, 0.0768, 0.3793], ["S", "2a", 0, 0.4085, 0.8753], ["S", "2a", 0, 0.7638, 0.1257], ["S", "2a", 0, 0.75, 0.6214]], "relaxed_in": "r²SCAN+rVV10", "starting_structure": "a calculated one from the Open Quantum Materials Database"}, "values": {"filled_shells": {"Zr 4d": {"electrons_per_atom": 2.6, "centre_eV": null, "lower_mark_eV": null, "upper_mark_eV": -1.2}, "Te 5s": {"electrons_per_atom": 1.9, "centre_eV": -11.36, "lower_mark_eV": -15.2, "upper_mark_eV": -1.8}, "Te 5p": {"electrons_per_atom": 2.9, "centre_eV": null, "lower_mark_eV": null, "upper_mark_eV": -3.5}, "S 3p": {"electrons_per_atom": 4.6, "centre_eV": -2.63, "lower_mark_eV": -5.1, "upper_mark_eV": -1.0}}, "shares_within_0.3_eV_of_the_valence_band_top_percent": {"S 3p": 74, "Te 5s": 15, "Zr 4d": 8, "Te 5p": 1, "the rest": 2}, "shares_within_0.3_eV_of_the_conduction_band_bottom_percent": {"Zr 4d": 63, "Te 5p": 18, "S 3p": 12, "the rest": 7}, "shares_of_the_highest_filled_state_percent": {"S 3p": 80, "Te 5s": 16, "the rest": 3}, "shares_of_the_lowest_empty_state_percent": {"Te 5p": 55, "Zr 4d": 18, "S 3p": 15, "the rest": 12}}, "ground_state": {"method": "r²SCAN+rVV10", "program": "our DFT code", "energy_above_hull_meV_per_atom": 106, "magnetic_order": "none"}, "notes_on_the_results": {"notes": ["Part of Zr 4d lies far down, among the s bands, which pull its lower mark down to −10.6 eV, and can pull its centre too, which comes out at −3.51 eV, so neither is given as a value.", "Part of Te 5p lies far down, among the s bands, which pull its lower mark down to −12.8 eV, and can pull its centre too, which comes out at −5.83 eV, so neither is given as a value.", "The remaining notes are on the crystal's structure and ground state.", "The crystal's relaxation moved far from the starting structure."]}, "run_times": {"this_property": ["Our DFT code, r²SCAN+rVV10 single point with density of states (12 atoms, 84 k-points, 675-point k-mesh for the density of states): 21 s on 16 vCPUs (AMD EPYC)."]}}